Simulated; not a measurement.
{"material": "amorphous Ge₄₂P₈Se₃₁Te₁₉", "family": "selector and phase-change alloys", "design": {"base": "Ge", "second": "Se", "second_percent": 31, "third": "P", "third_percent": 8, "fourth": "Te", "fourth_percent": 19}, "nominal_atomic_percent": {"Ge": 42.0, "P": 8.0, "Se": 31.0, "Te": 19.0}, "method": "One cell of this glass, which learned potentials quenched from the melt and DFT then relaxed. One cell's values scatter about the glass's. The melts were cooled under a load, which was chosen to bring six trial glasses near their measured densities. So fast a quench leaves more disorder than a real glass has, and the composition may really crystallise or unmix. VASP then calculated the cells in r²SCAN+rVV10 at one k-point, without spin. A cell counts as relaxed if no force is over 0.15 eV/Å. A learned potential proposes how the ions follow a strain or a field, and directions in which it slides are pinned. That can leave one cell's modulus a fifth too high. The moduli are Voigt's averages, an upper bound. Neighbours are counted within 0.4 Å of the sum of their covalent radii but not across four-membered rings, and their means are over the atoms. The mean bond length averages each kind of bond's median. The formation energy is from the elements' crystals and molecules, whose runs had their own cutoff and k-meshes, with no correction. The electrons' responses are plain r²SCAN's. The spectrum is of independent electrons on a finer mesh, with the empty bands raised by HSE06's shift. Tauc's line is fitted where α is 100,000 to 400,000 per cm. The index is at 1550 nm, from that spectrum alone. The index leaves out the defects' absorption, below the Tauc gap or under 0.25 eV in r²SCAN. A nearly gapless cell's index can be a fifth from the others'.", "check_against_measurements": {"summary": "Against measurements on chalcogenide films and glasses, this method's mean error, and its root-mean-square error in a change, were: density 3% low and 4% (32 cases, and 1 with no value); Young's modulus 14% low and 20% (32 cases); index 7% high and 11% (18 cases); dielectric constant κ 4% high and 24% (8 cases, and 2 with no value); Tauc gap 22% low and 29% (27 cases). Over amorphous materials of all sorts, they were 1% high and 2% for 50 bond lengths, and 1% high and 13% for 53 coordination numbers. Between like materials the Tauc gap did no better than predicting no change. There were too few cases to judge dielectric constant κ. No formation energy or thermal conductivity was compared.", "properties": {"density": {"bar": "met", "least_change_taken_as_resolved": "10%"}, "Young's modulus": {"bar": "missed, with an error in a change of 20%, against a bar of 13% and 44% for predicting no change", "least_change_taken_as_resolved": "22%"}, "refractive index": {"bar": "missed, with an error in a change of 11%, against a bar of 3.5% and 22% for predicting no change", "least_change_taken_as_resolved": "13%"}, "mean bond length": {"bar": "missed, with an error in a change of 2.7% among films, against a bar of 2% and 22% for predicting no change", "least_change_taken_as_resolved": "4%"}, "mean coordination number": {"bar": "missed, with an error in a change of 13% (15% among films), against a bar of 10% and 69% for predicting no change", "least_change_taken_as_resolved": "17%"}}, "failed": {"Tauc gap, between like materials": "an error in a change of 29%, against a bar of 9% and 24% for predicting no change"}}, "atoms_in_the_cell": {"Ge": 42, "P": 8, "Se": 31, "Te": 19}, "density_g_per_cm3": 4.795, "youngs_modulus_gpa": 21.637, "mean_coordination": 2.92, "mean_bond_length_angstrom": 2.505, "formation_energy_ev_per_atom": -0.05, "static_dielectric_constant": 19.74, "refractive_index": 3.889, "tauc_gap_ev": 0.496, "bulk_modulus_gpa": 19.112, "shear_modulus_gpa": 8.25, "electronic_dielectric_constant": 12.474, "hse06_gap_between_levels_at_gamma_ev": 0.957, "failures": [], "structure_from_the_learned_potential": {"cubic_cell_side_angstrom": 14.096, "positions_angstrom": {"Ge": [[9.922, 6.796, 5.336], [0.418, 5.349, 7.269], [12.948, 2.141, 5.249], [2.921, 0.019, 9.577], [8.493, 2.436, 13.754], [0.765, 3.628, 10.693], [2.915, 9.995, 9.68], [10.347, 13.114, 4.874], [13.783, 4.983, 3.064], [0.311, 6.57, 12.998], [5.568, 8.366, 6.775], [6.905, 1.312, 12.273], [3.238, 0.392, 13.219], [5.908, 0.974, 2.168], [13.53, 9.415, 1.285], [1.14, 3.026, 0.005], [8.086, 4.773, 8.511], [4.905, 4.313, 0.105], [1.39, 4.99, 4.957], [3.516, 11.532, 6.396], [7.692, 6.062, 12.899], [6.584, 4.59, 5.184], [12.679, 13.857, 8.268], [11.722, 6.084, 8.514], [2.864, 8.878, 13.224], [2.38, 8.188, 2.964], [10.45, 3.986, 2.299], [4.679, 2.247, 12.697], [10.807, 11.52, 11.059], [13.269, 11.453, 8.192], [1.334, 12.774, 5.974], [14.006, 10.234, 11.791], [9.152, 12.851, 0.63], [12.556, 4.06, 11.518], [2.795, 1.7, 3.887], [7.109, 11.784, 3.938], [5.31, 11.054, 10.186], [8.091, 6.322, 2.44], [7.62, 11.725, 11.314], [5.848, 7.532, 10.394], [12.773, 0.583, 10.616], [10.084, 9.413, 3.067]], "P": [[0.903, 0.867, 13.235], [7.75, 13.681, 2.562], [10.204, 1.0, 0.298], [0.897, 1.267, 11.035], [8.958, 0.826, 3.887], [6.87, 3.06, 1.279], [10.452, 1.56, 2.376], [8.022, 4.006, 2.942]], "Se": [[13.387, 7.47, 7.524], [9.556, 6.888, 7.903], [8.237, 7.382, 11.063], [11.107, 2.278, 10.891], [5.932, 4.872, 11.996], [11.698, 6.198, 10.912], [12.635, 8.379, 13.445], [6.646, 9.398, 8.842], [3.497, 12.771, 11.64], [13.644, 11.16, 5.867], [6.715, 7.163, 0.731], [10.304, 7.208, 2.033], [12.624, 3.954, 7.876], [1.131, 11.711, 9.606], [1.516, 13.724, 3.772], [10.4, 9.242, 5.366], [7.426, 7.04, 4.627], [7.877, 10.096, 2.401], [2.387, 2.989, 5.826], [7.081, 13.201, 13.222], [9.502, 4.574, 13.347], [2.268, 4.338, 12.418], [2.006, 4.756, 9.001], [3.242, 6.382, 4.388], [11.778, 4.289, 4.429], [2.348, 6.999, 0.544], [8.483, 3.651, 6.362], [2.536, 3.211, 1.968], [1.762, 8.254, 11.135], [5.14, 1.486, 4.345], [0.678, 0.533, 7.414]], "Te": [[7.089, 1.333, 9.697], [9.278, 13.08, 9.668], [12.751, 0.758, 2.893], [12.91, 4.288, 0.097], [5.314, 9.482, 12.776], [4.022, 13.442, 1.328], [5.57, 5.855, 7.873], [2.805, 9.064, 7.196], [11.838, 11.182, 2.181], [12.526, 12.834, 12.491], [4.579, 11.022, 4.05], [9.372, 10.246, 12.744], [13.818, 7.795, 3.429], [4.44, 2.433, 10.018], [5.032, 12.924, 7.936], [8.167, 12.174, 6.197], [11.928, 9.669, 9.548], [10.858, 0.941, 6.775], [1.496, 10.839, 0.274]]}}, "structure_relaxed_by_dft": {"cubic_cell_side_angstrom": 14.144, "positions_angstrom": {"Ge": [[10.027, 6.793, 5.286], [0.506, 5.403, 7.461], [13.06, 2.005, 5.204], [2.917, 0.036, 9.546], [8.486, 2.386, 13.777], [0.727, 3.887, 10.896], [2.915, 9.874, 9.835], [10.59, 12.96, 4.855], [13.654, 4.887, 3.519], [0.184, 6.607, 13.414], [5.703, 8.45, 6.769], [6.913, 1.332, 12.224], [3.282, 0.39, 13.179], [6.04, 0.918, 2.167], [13.844, 9.619, 1.614], [1.287, 3.046, 0.227], [8.126, 4.855, 8.5], [4.874, 4.294, 0.007], [1.444, 4.882, 5.166], [3.64, 11.641, 6.332], [7.635, 6.043, 12.97], [6.463, 4.653, 5.279], [12.901, 13.937, 8.243], [11.841, 6.144, 8.717], [2.703, 9.007, 13.36], [1.88, 8.263, 3.338], [10.436, 3.836, 2.297], [4.69, 2.262, 12.656], [10.898, 11.821, 10.788], [13.429, 11.527, 8.107], [1.481, 12.888, 5.908], [13.785, 9.914, 12.023], [9.158, 12.809, 0.434], [12.556, 4.184, 11.927], [3.01, 1.686, 3.965], [7.175, 11.766, 3.845], [5.364, 11.123, 9.981], [8.06, 6.188, 2.447], [7.601, 11.911, 11.074], [5.721, 7.591, 10.496], [12.947, 0.772, 10.551], [10.01, 9.37, 2.929]], "P": [[0.965, 0.963, 13.265], [7.877, 13.629, 2.459], [10.204, 0.916, 0.21], [0.991, 1.485, 11.106], [9.148, 0.592, 3.823], [6.879, 3.0, 1.262], [10.514, 1.425, 2.303], [8.029, 3.871, 2.951]], "Se": [[13.614, 7.535, 7.926], [9.725, 6.941, 7.872], [8.099, 7.511, 11.207], [11.252, 2.423, 10.805], [5.9, 4.903, 11.93], [11.648, 6.273, 11.073], [12.673, 8.451, 13.894], [6.77, 9.404, 8.852], [3.66, 12.875, 11.555], [13.865, 11.277, 5.766], [6.563, 6.974, 0.797], [10.214, 7.151, 1.915], [12.738, 4.042, 7.962], [1.166, 11.661, 9.61], [1.653, 13.849, 3.707], [10.361, 9.244, 5.244], [7.461, 7.007, 4.612], [7.789, 10.032, 2.295], [2.68, 2.964, 5.932], [7.046, 13.23, 13.083], [9.465, 4.56, 13.438], [2.283, 4.492, 12.707], [2.135, 4.832, 9.185], [3.104, 6.369, 4.405], [11.585, 4.008, 4.573], [2.135, 7.275, 0.859], [8.367, 3.599, 6.415], [2.856, 3.219, 2.101], [1.498, 8.077, 11.458], [5.33, 1.309, 4.407], [0.816, 0.589, 7.301]], "Te": [[7.097, 1.526, 9.637], [9.213, 13.414, 9.544], [12.834, 0.65, 2.837], [13.191, 4.282, 0.89], [5.167, 9.406, 12.785], [4.162, 13.483, 1.224], [5.594, 5.896, 7.81], [3.004, 9.19, 7.182], [11.612, 11.209, 2.026], [12.616, 12.998, 12.31], [4.646, 11.002, 3.986], [9.406, 10.354, 12.278], [13.477, 7.476, 3.782], [4.413, 2.46, 9.956], [5.116, 13.079, 7.888], [8.249, 12.152, 6.107], [11.518, 10.041, 8.941], [11.015, 0.887, 6.743], [1.307, 11.173, 13.87]]}}, "run_times": ["melt and quench on a learned NEP in LAMMPS, and an anneal on PET-MAD-S 1.6, 6 runs (100 atoms): 801 to 1,204 s each on 4 vCPUs (AMD EPYC, Intel Xeon).", "r²SCAN+rVV10 relaxation in VASP, 6 runs (100 atoms): 585 to 1,560 s each on 16 vCPUs (AMD EPYC, Intel Xeon).", "r²SCAN response to a field in VASP, 4 runs (100 atoms): 2,159 to 3,506 s each on 16 vCPUs (AMD EPYC).", "r²SCAN+rVV10 force constants in VASP, 4 runs (100 atoms): 469 to 1,951 s each on 16 vCPUs (AMD EPYC, Intel Xeon).", "r²SCAN+rVV10 elastic constants in VASP, 6 runs (100 atoms): 860 to 1,303 s each on 16 vCPUs (AMD EPYC, Intel Xeon).", "HSE06 levels in VASP, 4 runs (100 atoms): 150 to 313 s each on 16 vCPUs (AMD EPYC, Intel Xeon).", "r²SCAN optical spectrum in VASP, 4 runs (100 atoms): 350 to 561 s each on 16 vCPUs (AMD EPYC, Intel Xeon)."]}